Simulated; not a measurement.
{"formula": "Rb2UPuS4", "space_group": "P2/m", "property": "Bader charges", "method": {"name": "r²SCAN+rVV10, with Bader's analysis of the density", "program": "our DFT code", "known_error": "In our tests on over 100 crystals, our DFT code's and VASP's mean charges of an element differed by 0.01 e in the median, and by about 0.3 e at most, in perchlorates, where our DFT code's match a calculation with all the electrons."}, "notes": ["A Bader charge is not an oxidation state: in a salt it's usually smaller, and in an alloy it also counts how the atoms share the space.", "Our own script averages the atoms' charges, and gives any maximum of the density on a bond between two like atoms of a non-metal or metalloid to those atoms.", "Electrons between the atoms, as in an electride, count as an atom's unless the density has a maximum there.", "The values leave out spin–orbit coupling.", "The remaining notes are on the crystal's structure and ground state.", "A partly filled 5f shell has several states in r²SCAN, and a calculation can end in one that is up to 0.1 eV per atom above the lowest, with another gap and another ranking of the magnetic orders.", "The ground state's moments on uranium and plutonium are the spins alone, without the orbital moments that spin–orbit coupling brings. The real moments on uranium and plutonium, and their order, may be quite different, or they may vanish.", "r²SCAN puts the filled 5f levels of uranium and plutonium too high and the empty ones too low, which can close a gap, and then makes its magnetic order unreliable.", "r²SCAN+rVV10 can give a metal moments that are too large, or that the real one lacks, and can choose the wrong order."], "caution": "The crystal's structure or ground state is in some doubt; see the notes after the results.", "structure": {"cell": {"a": 7.173, "b": 4.159, "c": 7.988, "beta": 107.37}, "sites": [["Rb", "1a", 0, 0, 0], ["Rb", "1e", 0.5, 0.5, 0], ["U", "1f", 0, 0.5, 0.5], ["Pu", "1g", 0.5, 0, 0.5], ["S", "2m", 0.2319, 0, 0.6982], ["S", "2n", 0.2658, 0.5, 0.3034]], "relaxed_in": "r²SCAN+rVV10", "starting_structure": "a calculated one from the Alexandria database"}, "values": {"mean_charges_e": {"Rb": 0.79, "U": 1.97, "Pu": 1.76, "S": -1.33}, "mean_basin_volumes_Å3": {"Rb": 27.7, "U": 21.4, "Pu": 21.2, "S": 32.3}}, "ground_state": {"method": "r²SCAN+rVV10", "program": "our DFT code", "energy_above_hull_meV_per_atom": 1, "magnetic_order": "ferromagnetic", "kind_of_order_is_decided_in_this_method": false}, "notes_on_the_results": {"notes": ["The remaining notes are on the crystal's structure and ground state.", "The magnetic order is undecided, since the lowest states are too close to rank with confidence.", "The magnetic order is in doubt, since the runs that ranked the orders may have filled the orbitals differently."]}, "run_times": {"this_property": ["Our DFT code, r²SCAN+rVV10 single point with Bader charges (8 atoms, 384 k-points, spin-polarised): 16 min on 16 vCPUs (Intel Xeon)."]}}